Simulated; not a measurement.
{"formula": "Cu2Ga", "space_group": "Pnma", "property": "optical response and colour of a metal", "method": {"name": "r²SCAN", "program": "dft", "known_error": "In our tests on 21 metals, its reflectance near 633 nm missed the measured one by 4 percentage points in the median, but by 19 to 28 in copper, TiN and AuAl₂, and in an earlier test by 38 in VN."}, "notes": ["The spectrum is that of independent particles, without local fields or spin–orbit coupling. The free electrons' damping isn't calculated, but taken as 0.1 eV. The transitions between bands are smeared by 0.1 eV, and their lifetimes, which would smooth peaks and dips, are left out.", "A reflectance is a flat surface's at normal incidence, and the colour is that of its mirror reflection in daylight. They and ε are means over polarisations. The film is free-standing and has that mean ε, and the sunlight is AM1.5G. The sphere is far smaller than the wavelength, and a value for a range is a mean over photon energy.", "r²SCAN puts the filled d bands of Cu too high, so any transitions from them begin too low, in a true metal by some tenths of an eV.", "The lowest plasmon is taken as the first energy at which ε₁ rises through zero with an ε₂ under 2, or under 5 if that zero is sharp. The strongest peak of energy loss can lie far higher. Over 8 eV ε₁ often grazes zero, so the plasmon can be many eV wide, and another zero could have counted. Its energy hasn't been tested against measurement."], "structure": {"cell": {"a": 5.202, "b": 3.679, "c": 7.816}, "sites": [["Cu", "4c", 0.1137, 0.25, 0.2437], ["Cu", "4c", 0.1314, 0.25, 0.5797], ["Ga", "4c", 0.143, 0.25, 0.9083]], "relaxed_in": "r²SCAN", "starting_structure": "a calculated one from the Alexandria database"}, "values": {"unscreened_plasma_energy_of_free_electrons_eV": 8.43, "least_unscreened_plasma_energy_over_polarisations_eV": 8.26, "polarisation_of_plasmon_and_onset": "none, as they are those of the mean ε", "lowest_plasmon_eV": 16.1, "interband_onset_eV": null, "reflectance_percent": {"450 nm": 60, "550 nm": 69, "633 nm": 73, "650 nm": 73}, "permittivity_at_633_nm": {"ε1": -15, "ε2": 15}, "interband_ε2": {"0.5 eV": 43, "0.75 eV": 18, "1 eV": 12, "1.25 eV": 12, "1.5 eV": 17, "2 eV": 14, "3 eV": 9.7, "5 eV": 8.1}, "plasmonic_quality_−ε1/ε2_at_633_nm": 0.99, "colour_CIELAB": {"L*": 86, "a*": 0, "b*": 7, "C*": 7}, "sunlight_absorbed_by_an_opaque_piece_percent": 23, "daylight_through_a_10_nm_film_percent": 28, "width_of_hyperbolic_range_eV": 0.0, "absorption_of_a_small_sphere_in_water_um2_per_um3": {"400 to 700 nm": 19, "700 to 1350 nm": 2.9}, "mean_interband_ε2_from_800_to_2500_nm": 17}, "ground_state": {"method": "r²SCAN", "program": "dft", "energy_above_hull_meV_per_atom": 34, "magnetic_order": "none"}, "notes_on_the_results": {"notes": ["The free electrons' plasma energy is 8.43 eV (8.4 along a, 8.6 along b and 8.3 along c). With the transitions between bands, the lowest plasmon lies at 16.10 eV, where the mean ε₁ rises through zero and ε₂, with the free electrons' part, is 0.88.", "Up to 8 eV, the mean ε₂ of the transitions between bands has a local peak of 17 at 1.6 eV. It is already over 1 at 0.3 eV, the lowest energy that is looked at, so no onset is given. A clear window, in which it stays under 1 just above the plasmon, is looked for only where the plasmon lies under 5 eV.", "At 633 nm, depending on the polarisation, it reflects 75% along a, 72% along b and 70% along c, a contrast of 5 points.", "The absorption of a small sphere of it in water has no strong, clear peak between 0.5 and 5 eV, but rises to 63 μm² per μm³ by 5 eV. The sphere's plasmon needs ε₁ near −3.5 and a small ε₂."]}, "run_times": {"this_property": ["r²SCAN single point with independent-particle optics (12 atoms, 384 k-points, 192-point k-mesh for the optics, 152 bands, k·p interpolation between the k-points): 86 s on 4 vCPUs (AMD EPYC)."]}}